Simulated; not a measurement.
{"formula": "C12H15ClO3", "space_group": "P-1", "property": "Bader charges", "method": {"name": "r²SCAN+rVV10, with Bader's analysis of the density", "program": "our DFT code", "known_error": "In our tests on over 100 crystals, our DFT code's and VASP's mean charges of an element differed by 0.01 e in the median, and by about 0.3 e at most, in perchlorates, where our DFT code's match a calculation with all the electrons."}, "notes": ["Sites are numbered by element in the order of the structure's list, and are given only where an element's atoms differ by 0.05 e or more.", "A Bader charge is not an oxidation state: in a salt it's usually smaller, and in an alloy it also counts how the atoms share the space.", "Our own script averages the atoms' charges, and gives any maximum of the density on a bond between two like atoms of a non-metal or metalloid to those atoms.", "The remaining notes are on the crystal's structure and ground state.", "In a crystal of molecules, the gap in r²SCAN+rVV10 was typically 35 to 45% narrower than by G₀W₀ in our tests."], "structure": {"cell": {"a": 5.164, "b": 9.552, "c": 11.281, "alpha": 99.05, "beta": 96.61, "gamma": 92.43}, "sites": [["C", "2i", 0.0106, 0.386, 0.1471], ["C", "2i", 0.0225, 0.7595, 0.8944], ["C", "2i", 0.0819, 0.1386, 0.6865], ["C", "2i", 0.1512, 0.1463, 0.1508], ["C", "2i", 0.2003, 0.6951, 0.5763], ["C", "2i", 0.2215, 0.4383, 0.2343], ["C", "2i", 0.2171, 0.2311, 0.7998], ["C", "2i", 0.3562, 0.1989, 0.2372], ["C", "2i", 0.3806, 0.5973, 0.6302], ["C", "2i", 0.3992, 0.3451, 0.2808], ["C", "2i", 0.4031, 0.7377, 0.0341], ["C", "2i", 0.4412, 0.1618, 0.863], ["H", "2i", 0.0111, 0.0351, 0.703], ["H", "2i", 0.0781, 0.8089, 0.3555], ["H", "2i", 0.0467, 0.6343, 0.5123], ["H", "2i", 0.1221, 0.5399, 0.8853], ["H", "2i", 0.0677, 0.255, 0.8603], ["H", "2i", 0.1226, 0.0343, 0.1138], ["H", "2i", 0.1113, 0.7621, 0.6464], ["H", "2i", 0.284, 0.3321, 0.7764], ["H", "2i", 0.3106, 0.7666, 0.5311], ["H", "2i", 0.3027, 0.6518, 0.0684], ["H", "2i", 0.3677, 0.069, 0.8981], ["H", "2i", 0.4165, 0.5911, 0.333], ["H", "2i", 0.4259, 0.8757, 0.2024], ["H", "2i", 0.489, 0.126, 0.2722], ["H", "2i", 0.475, 0.3081, 0.0336], ["O", "2i", 0.2148, 0.822, 0.9791], ["O", "2i", 0.2525, 0.5781, 0.2727], ["O", "2i", 0.3427, 0.4663, 0.5984], ["Cl", "2i", 0.3021, 0.1004, 0.5734]], "relaxed_in": "r²SCAN+rVV10", "starting_structure": "a measured one from the Crystallography Open Database"}, "values": {"mean_charges_e": {"C": 0.21, "H": 0.09, "O": -1.19, "Cl": -0.32}, "charges_of_unlike_sites_e": {"C1": -0.02, "C2": 0.53, "C3": 0.1, "C4": -0.02, "C5": -0.07, "C6": 0.61, "C7": 0.04, "C8": -0.04, "C9": 0.93, "C10": -0.02, "C11": 0.44, "C12": 0.03, "H1": 0.06, "H2": 0.09, "H3": 0.1, "H4": 0.07, "H5": 0.02, "H6": 0.08, "H7": 0.05, "H8": 0.03, "H9": 0.06, "H10": 0.04, "H11": 0.03, "H12": 0.64, "H13": 0.02, "H14": 0.07, "H15": 0.04}, "mean_basin_volumes_Å3": {"C": 9.0, "H": 5.9, "O": 15.2, "Cl": 29.5}}, "ground_state": {"method": "r²SCAN+rVV10", "program": "our DFT code", "energy_above_hull_meV_per_atom": 165, "magnetic_order": "none"}, "notes_on_the_results": {"notes": ["The remaining notes are on the crystal's structure and ground state.", "Its volume ends 8% smaller than in the measured structure from which it began. The calculation leaves out thermal and zero-point expansion."]}, "run_times": {"this_property": ["Our DFT code, r²SCAN+rVV10 single point with Bader charges (62 atoms, 84 k-points): 34 s on 16 vCPUs (AMD EPYC)."]}}